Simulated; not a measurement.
{"formula": "PdH", "space_group": "Fm-3m", "property": "relaxed structure and ground state", "method": {"name": "MS2", "program": "VASP 6.6.1", "in_general": "The crystal is relaxed with density functional theory in VASP, a plane-wave PAW code, using MS2, a meta-GGA functional, with spin. DFT starts from a learned potential's guess (PET-MAD or PET-OMat) where that lies near the starting structure, and from the starting structure too where the guess goes far. A few collinear magnetic orders are tried wherever a moment survives, and the relaxation keeps the starting symmetry unless such an order lowers it. All this is at 0 K, for perfectly ordered crystals, without zero-point energy, spin–orbit coupling, a Hubbard U or long-range dispersion forces. VASP gives the energies, forces and stresses, and our own optimiser moves the atoms and the cell, with the stress corrected for the finite cutoff. In our tests, runs on one structure settled in states up to 0.17 eV per atom apart, and volumes were up to 8% too small."}, "values": {"volume_Å3_per_atom": 8.5, "density_g_per_cm3": 10.49, "formation_energy_eV_per_atom": -0.017, "band_gap_eV": 0.0, "magnetic_order": "none"}, "structure": {"cell": {"a": 4.082}, "sites": [["Pd", "4a", 0, 0, 0], ["H", "4b", 0.5, 0.5, 0.5]], "relaxed_in": "MS2", "starting_structure": "a measured one from the Crystallography Open Database", "before_relaxation": {"space_group": "Fm-3m", "cell": {"a": 4.085}, "sites": [["Pd", "4a", 0, 0, 0], ["H", "4b", 0.5, 0.5, 0.5]]}}, "measured": ["Measured at an unlisted temperature: a = 4.085 Å (Schirber and Morosin, Physical Review B 12, 117, 1975; COD 1539199). The relaxed volume is 0.2% smaller."], "notes_on_the_results": {"notes": ["Relaxed PdH: space group Fm-3m, 2 atoms in the primitive cell, 8.50 Å³ per atom, 10.49 g/cm³", "Neighbours: Pd has 6 H at 2.04 Å and 12 Pd at 2.89 Å [PdH₆ octahedron]. H has 6 Pd at 2.04 Å.", "Formation energy: −0.017 eV per atom, from fcc Pd (space group Fm-3m, ferromagnetic in MS2, unlike the real metal) and H₂ molecules.", "Magnetism: no moments. No lower state came from starting with parallel spins.", "Band gap (MS2): none, so it is a metal. The density of states at the Fermi level, averaged over about 0.1 eV, is 0.24 per eV per atom."]}, "run_times": {"this_calculation": ["VASP, MS2 single point, 3 runs (2 atoms, light settings): from 16 s (13×13×13 k-mesh) to 31 s (13×13×13 k-mesh, spin-polarised) on 4 vCPUs (AMD EPYC), summing to 76 s.", "The learned potential PET-OMat, finite-difference Hessian to precondition DFT's relaxation, 2 runs (2 atoms): 8 to 9 s each on 4 vCPUs.", "VASP, MS2 relaxation, 2 runs (2 atoms): 52 s (14×14×14 k-mesh, 2 steps) and 57 s (18×18×18 k-mesh, 3 steps) on 4 vCPUs.", "VASP, MS2 single point with band energies (2 atoms, 14×14×14 k-mesh, bands at 199 k-points): 49 s on 4 vCPUs (AMD EPYC).", "Together these used 17 vCPU-minutes."]}}